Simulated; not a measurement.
{"material": "amorphous Al₀.₉Sr₀.₁O₀.₈₈N₀.₃₈ on GaN", "family": "amorphous insulators on GaN and silicon carbide", "design": {"channel": "GaN", "host": "Al", "guest": "Sr", "share": 0.1, "nitrogen": 0.3}, "what": "one cell of amorphous Al₀.₉Sr₀.₁O₀.₈₈N₀.₃₈", "formula": "Al52Sr6N22O51", "method": "Quenched from the melt with the learned potential PET-MAD, which also gave the vibrations, and relaxed with its cell in r²SCAN (our DFT code). The gap with vibrations is from one snapshot, so its difference from the gap at rest is noisy. A gap is at Γ. It passes over one filled level for every 20 anions, and up to as many empty ones that are spread over fewer than ten atoms. The optical permittivity is from r²SCAN in VASP.", "check_against_measurements": {"summary": "Barriers for holes were compared with 18 photoemission values from three groups, mostly of simple oxides on GaN. A change of insulator within one group's values was 0.63 eV off, against 1.03 eV for predicting no change, but among the metal oxides alone it was hardly better than predicting no change. Barriers for electrons failed the same check (1.6 eV off, no better than no change), and oxynitrides, the interface's own dipole and the other properties are unchecked.", "properties": {"barrier for holes": {"bar": "missed, with an error in a change of 0.63 eV, where 0.5 was allowed and predicting no change gives 1.03", "least_change_taken_as_resolved": "0.65 eV"}}, "failed": {"barrier for electrons": "an error in a change of 1.63 eV, against a bar of 0.50 and 1.60 for predicting no change"}}, "known_limit": "Against 12 measured cases on GaN and SiC, ten of this method's conduction edges were within about 0.8 eV, as often high as low. MgO's was about 3 eV too low, and that of an oxide of Al and Ti 1.5 eV too high. So a change in the barrier for electrons between insulators was no better than predicting none.", "caveats": ["By our own rule, a cell is partly crystallised if its cations' strongest Bragg peak is over half a perfect crystal's. Glassy ones have 0.15 to 0.4 of it, and some lie between.", "The hybrid's gaps of these glasses can miss those of real films by about 2 eV either way. Silica's is 9.9 eV against a measured 8.9 (Afanas'ev and Stesmans, 2000), and MgO's barriers on GaN are 2.3 eV for holes and 0.1 for electrons, against a measured 1.2 and 2.8 (Supardan and colleagues, 2019)."], "quench_ps": 14.1, "partly_crystallised": false, "gap_ev": {"r2scan": 2.903, "hse06": 3.768, "dielectric_dependent_pbe0": 5.122, "dielectric_dependent_pbe0_with_vibrations": 5.059}, "cations": {"Al": {"anions_around": 4.135, "median_bond_angstrom": 1.826}, "Sr": {"anions_around": 5.667, "median_bond_angstrom": 2.601}}, "largest_force_left_ev_angstrom": 0.022, "structure_from_learned_potential": {"lattice_angstrom": [[11.9, 0.0, 0.0], [0.0, 11.9, 0.0], [0.0, 0.0, 11.9]], "sites_fractional": [["O", 0.5732, 0.7113, 0.7337], ["Al", 0.7853, 0.0368, 0.0109], ["Al", 0.2124, 0.3955, 0.5825], ["Sr", 0.1899, 0.2664, 0.8456], ["O", 0.5366, 0.1267, 0.4125], ["O", 0.9035, 0.0323, 0.0955], ["N", 0.7774, 0.3869, 0.1237], ["O", 0.1056, 0.9223, 0.3618], ["Al", 0.6987, 0.7181, 0.8244], ["O", 0.0046, 0.6045, 0.4652], ["Al", 0.8035, 0.4907, 0.6581], ["O", 0.0641, 0.0856, 0.9267], ["N", 0.6896, 0.1093, 0.6222], ["Al", 0.1224, 0.9514, 0.5253], ["N", 0.6682, 0.908, 0.786], ["N", 0.0166, 0.6763, 0.775], ["O", 0.0645, 0.8576, 0.6193], ["Sr", 0.3833, 0.5239, 0.3175], ["Al", 0.9397, 0.6387, 0.9015], ["O", 0.5359, 0.9239, 0.5392], ["O", 0.9562, 0.4757, 0.6736], ["O", 0.4669, 0.3617, 0.4125], ["Al", 0.3321, 0.6202, 0.6061], ["O", 0.5839, 0.45, 0.825], ["O", 0.8921, 0.2097, 0.5056], ["Al", 0.1301, 0.7879, 0.9939], ["N", 0.1174, 0.1, 0.5538], ["O", 0.587, 0.7441, 0.9494], ["Al", 0.5843, 0.8504, 0.6732], ["Al", 0.7051, 0.0616, 0.7648], ["Al", 0.3972, 0.8723, 0.5654], ["Al", 0.5631, 0.1566, 0.963], ["O", 0.8269, 0.0728, 0.8631], ["Sr", 0.9025, 0.0141, 0.3109], ["Al", 0.4103, 0.2519, 0.686], ["O", 0.5258, 0.3321, 0.6416], ["Al", 0.1223, 0.783, 0.737], ["Al", 0.8714, 0.4661, 0.2251], ["N", 0.1579, 0.8604, 0.8655], ["Al", 0.3259, 0.4743, 0.8025], ["O", 0.4261, 0.7248, 0.5332], ["O", 0.6309, 0.7341, 0.3742], ["Al", 0.0817, 0.5837, 0.1396], ["Al", 0.4626, 0.4324, 0.5406], ["Al", 0.569, 0.2644, 0.3752], ["O", 0.0441, 0.6669, 0.0144], ["O", 0.9297, 0.2859, 0.9261], ["Al", 0.6308, 0.3227, 0.757], ["O", 0.4366, 0.8868, 0.1104], ["Al", 0.7583, 0.2367, 0.5809], ["O", 0.0947, 0.8937, 0.1086], ["O", 0.3126, 0.2593, 0.1646], ["O", 0.6871, 0.7829, 0.567], ["Al", 0.4927, 0.4313, 0.946], ["N", 0.8127, 0.7174, 0.9285], ["Al", 0.8318, 0.2748, 0.3829], ["Al", 0.3044, 0.5807, 0.0653], ["Al", 0.9452, 0.6793, 0.3555], ["Al", 0.408, 0.0156, 0.7671], ["Al", 0.4569, 0.2517, 0.1366], ["O", 0.4236, 0.8782, 0.7118], ["Al", 0.5528, 0.6501, 0.063], ["O", 0.4163, 0.556, 0.7147], ["O", 0.2804, 0.2606, 0.6109], ["O", 0.4287, 0.6564, 0.1447], ["O", 0.8157, 0.1905, 0.2651], ["N", 0.2822, 0.9505, 0.5065], ["O", 0.5695, 0.5025, 0.0594], ["O", 0.7234, 0.9604, 0.3587], ["Al", 0.6792, 0.4643, 0.4481], ["Al", 0.5914, 0.9024, 0.9211], ["O", 0.2537, 0.7295, 0.0518], ["N", 0.3188, 0.4931, 0.5213], ["Sr", 0.5618, 0.9951, 0.253], ["O", 0.9939, 0.2348, 0.7329], ["Al", 0.405, 0.0035, 0.0313], ["O", 0.6237, 0.1899, 0.8287], ["O", 0.2694, 0.8174, 0.2712], ["O", 0.106, 0.136, 0.1674], ["N", 0.5835, 0.2851, 0.2178], ["N", 0.5825, 0.5383, 0.5526], ["N", 0.6892, 0.9259, 0.0395], ["O", 0.3773, 0.3274, 0.8087], ["O", 0.2645, 0.0708, 0.7821], ["O", 0.699, 0.156, 0.0422], ["Al", 0.2524, 0.1242, 0.1602], ["N", 0.4292, 0.106, 0.6433], ["Al", 0.2623, 0.9473, 0.3553], ["N", 0.4848, 0.0176, 0.903], ["Al", 0.0913, 0.5612, 0.7135], ["Al", 0.7345, 0.7824, 0.037], ["Sr", 0.1276, 0.3465, 0.255], ["O", 0.0459, 0.703, 0.2464], ["N", 0.6992, 0.3096, 0.4514], ["Al", 0.3488, 0.7823, 0.1506], ["O", 0.5021, 0.2926, 0.9985], ["N", 0.9904, 0.4616, 0.1313], ["O", 0.263, 0.0476, 0.0216], ["O", 0.2085, 0.6765, 0.6656], ["N", 0.7755, 0.3446, 0.7043], ["Al", 0.5694, 0.5634, 0.7145], ["Al", 0.1206, 0.8279, 0.2432], ["Al", 0.6956, 0.6421, 0.2769], ["O", 0.9149, 0.3946, 0.3503], ["Al", 0.9484, 0.1553, 0.857], ["O", 0.6702, 0.6998, 0.1442], ["Al", 0.188, 0.0033, 0.8874], ["Al", 0.5771, 0.6875, 0.5106], ["Al", 0.6345, 0.4303, 0.1756], ["N", 0.0808, 0.3586, 0.5103], ["N", 0.6353, 0.5095, 0.3048], ["N", 0.1876, 0.4468, 0.7362], ["Al", 0.9, 0.4041, 0.02], ["Al", 0.7277, 0.8383, 0.4305], ["O", 0.8133, 0.5057, 0.5121], ["N", 0.3621, 0.5108, 0.9463], ["Al", 0.0305, 0.2233, 0.5707], ["N", 0.2201, 0.5301, 0.1802], ["Al", 0.2699, 0.1062, 0.589], ["Sr", 0.895, 0.7389, 0.6143], ["Al", 0.9179, 0.3675, 0.7865], ["O", 0.4799, 0.1106, 0.0989], ["Al", 0.5563, 0.0758, 0.5497], ["Al", 0.9677, 0.463, 0.4879], ["O", 0.8703, 0.7943, 0.41], ["O", 0.9112, 0.4862, 0.8935], ["Al", 0.7271, 0.2419, 0.1589], ["Al", 0.0454, 0.0389, 0.0752], ["O", 0.3138, 0.0427, 0.2628], ["O", 0.8425, 0.6077, 0.2738], ["O", 0.7397, 0.5978, 0.7326]]}, "structure_after_r2scan": {"lattice_angstrom": [[11.966, 0.049, -0.079], [0.049, 11.966, 0.003], [-0.079, 0.003, 11.723]], "sites_fractional": [["O", 0.5719, 0.7112, 0.7294], ["Al", 0.7868, 0.0352, 0.0133], ["Al", 0.2122, 0.3938, 0.5817], ["Sr", 0.1917, 0.2689, 0.8513], ["O", 0.5378, 0.1285, 0.4099], ["O", 0.9058, 0.0329, 0.0986], ["N", 0.7785, 0.3872, 0.1233], ["O", 0.1046, 0.9233, 0.3603], ["Al", 0.6969, 0.7171, 0.8238], ["O", 0.0039, 0.6025, 0.4701], ["Al", 0.8005, 0.4899, 0.6597], ["O", 0.0649, 0.0846, 0.9258], ["N", 0.6915, 0.1069, 0.6193], ["Al", 0.1214, 0.9516, 0.5258], ["N", 0.6681, 0.9087, 0.7863], ["N", 0.0177, 0.6747, 0.7741], ["O", 0.0619, 0.8558, 0.6159], ["Sr", 0.385, 0.5274, 0.3165], ["Al", 0.94, 0.6372, 0.9012], ["O", 0.5331, 0.9244, 0.5353], ["O", 0.9537, 0.4734, 0.6717], ["O", 0.4677, 0.3618, 0.4094], ["Al", 0.3305, 0.6193, 0.6032], ["O", 0.5829, 0.4492, 0.8248], ["O", 0.8922, 0.2104, 0.5075], ["Al", 0.129, 0.788, 0.9907], ["N", 0.1159, 0.0986, 0.5567], ["O", 0.5888, 0.7445, 0.9481], ["Al", 0.5834, 0.8516, 0.6724], ["Al", 0.7054, 0.0608, 0.7645], ["Al", 0.3963, 0.8712, 0.5633], ["Al", 0.564, 0.1565, 0.9638], ["O", 0.8278, 0.0728, 0.8633], ["Sr", 0.9015, 0.0165, 0.3189], ["Al", 0.4104, 0.2516, 0.6859], ["O", 0.5248, 0.3308, 0.641], ["Al", 0.122, 0.7807, 0.734], ["Al", 0.872, 0.4673, 0.2261], ["N", 0.1574, 0.8611, 0.8618], ["Al", 0.325, 0.4753, 0.8014], ["O", 0.4249, 0.7239, 0.5304], ["O", 0.6309, 0.7329, 0.3743], ["Al", 0.0813, 0.5845, 0.1403], ["Al", 0.4619, 0.4309, 0.5391], ["Al", 0.5706, 0.2652, 0.3743], ["O", 0.0443, 0.6683, 0.0145], ["O", 0.9295, 0.2843, 0.9288], ["Al", 0.6308, 0.3223, 0.7578], ["O", 0.4371, 0.887, 0.1092], ["Al", 0.7587, 0.2349, 0.5816], ["O", 0.0953, 0.8935, 0.1071], ["O", 0.3139, 0.2593, 0.162], ["O", 0.6861, 0.7837, 0.5683], ["Al", 0.4913, 0.4301, 0.9454], ["N", 0.8132, 0.7161, 0.9268], ["Al", 0.8323, 0.2769, 0.3834], ["Al", 0.3031, 0.5832, 0.0641], ["Al", 0.9462, 0.6787, 0.3581], ["Al", 0.4099, 0.0158, 0.7662], ["Al", 0.458, 0.2518, 0.1374], ["O", 0.4261, 0.8792, 0.7113], ["Al", 0.552, 0.6505, 0.062], ["O", 0.4152, 0.5574, 0.7146], ["O", 0.2793, 0.2589, 0.6116], ["O", 0.4287, 0.6587, 0.1438], ["O", 0.8164, 0.1908, 0.2661], ["N", 0.2799, 0.9509, 0.5087], ["O", 0.569, 0.5034, 0.058], ["O", 0.7241, 0.9584, 0.3598], ["Al", 0.6783, 0.4643, 0.4481], ["Al", 0.5927, 0.9035, 0.9228], ["O", 0.2535, 0.731, 0.0494], ["N", 0.3179, 0.4905, 0.52], ["Sr", 0.5616, 0.9921, 0.256], ["O", 0.9947, 0.2356, 0.7343], ["Al", 0.4066, 0.0056, 0.0319], ["O", 0.6235, 0.1896, 0.8281], ["O", 0.2694, 0.8193, 0.2706], ["O", 0.1081, 0.1372, 0.1666], ["N", 0.5862, 0.2873, 0.2164], ["N", 0.5798, 0.5371, 0.5517], ["N", 0.6922, 0.9243, 0.0421], ["O", 0.3773, 0.3292, 0.8086], ["O", 0.2647, 0.0689, 0.7765], ["O", 0.6996, 0.1539, 0.0426], ["Al", 0.2529, 0.1264, 0.159], ["N", 0.431, 0.1065, 0.643], ["Al", 0.2601, 0.9493, 0.3547], ["N", 0.4872, 0.0196, 0.9035], ["Al", 0.0906, 0.5603, 0.7104], ["Al", 0.7355, 0.7805, 0.0371], ["Sr", 0.1311, 0.3505, 0.2596], ["O", 0.0467, 0.7028, 0.2494], ["N", 0.6999, 0.3108, 0.4521], ["Al", 0.3488, 0.7844, 0.1488], ["O", 0.5018, 0.2917, 0.9974], ["N", 0.9911, 0.4633, 0.1333], ["O", 0.2649, 0.0496, 0.0184], ["O", 0.2075, 0.6749, 0.662], ["N", 0.7749, 0.3435, 0.706], ["Al", 0.5676, 0.5629, 0.7151], ["Al", 0.1204, 0.8267, 0.2432], ["Al", 0.6972, 0.6414, 0.2774], ["O", 0.9129, 0.3959, 0.3534], ["Al", 0.9483, 0.1551, 0.8576], ["O", 0.67, 0.6987, 0.1435], ["Al", 0.1876, 0.0031, 0.8835], ["Al", 0.5763, 0.6869, 0.5121], ["Al", 0.6361, 0.4308, 0.1742], ["N", 0.0804, 0.3577, 0.5097], ["N", 0.636, 0.5105, 0.3041], ["N", 0.1869, 0.4467, 0.736], ["Al", 0.901, 0.4038, 0.0213], ["Al", 0.7275, 0.8361, 0.4304], ["O", 0.8097, 0.5086, 0.5126], ["N", 0.3626, 0.5119, 0.9465], ["Al", 0.0316, 0.2233, 0.5711], ["N", 0.2205, 0.532, 0.1795], ["Al", 0.2677, 0.1039, 0.5958], ["Sr", 0.8926, 0.7418, 0.6189], ["Al", 0.9181, 0.3661, 0.7868], ["O", 0.4819, 0.1111, 0.1011], ["Al", 0.556, 0.0758, 0.5484], ["Al", 0.9657, 0.4626, 0.4934], ["O", 0.8695, 0.7925, 0.4123], ["O", 0.9131, 0.4849, 0.8928], ["Al", 0.7283, 0.2429, 0.1579], ["Al", 0.0463, 0.0383, 0.0766], ["O", 0.3139, 0.0439, 0.2633], ["O", 0.8433, 0.6082, 0.2747], ["O", 0.7355, 0.595, 0.7351]]}, "run_times": ["r²SCAN and HSE06 on the channel's crystal in our DFT code (4 atoms): 11 s on 16 vCPUs (Intel Xeon).", "melt, quench and vibrations of the glass with PET-MAD, 6 runs (131 atoms): 1,914 to 2,670 s each on 4 vCPUs (AMD EPYC).", "r²SCAN relaxation of the glass in our DFT code, 6 runs (131 atoms): 128 to 364 s each on 16 vCPUs (Intel Xeon).", "levels of the glass in our DFT code, once with HSE06 and twice with dielectric-dependent PBE0, 6 runs (131 atoms): 288 to 457 s each on 16 vCPUs (Intel Xeon).", "melt and quench of the insulator on the channel with PET-MAD, 10 runs (309 atoms): 590 to 2,014 s each on 16 vCPUs (AMD EPYC, Intel Xeon).", "r²SCAN relaxation of the stack in our DFT code, 10 runs (399 atoms): 454 to 1,066 s each on 16 vCPUs (Intel Xeon)."]}